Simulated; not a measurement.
{"formula": "Ni8RhSe8", "space_group": "Fm-3m", "property": "relaxed structure and formation energy", "method": {"name": "r²SCAN", "program": "dft", "known_error": "On magnetic metals in our tests, it missed measured formation enthalpies by 0.08 eV per atom and volumes by 2% on average. Its competing phases and elements may have used any of our builds. Put on one zero, their energies agreed within 0.13 meV per atom in nine of ten, but about one magnetic run in fifty ended in another state."}, "notes": ["A learned potential took the relaxation's first steps, and DFT finished it. No distortion of lower symmetry was looked for, except any that an order of spins or orbitals brings, so the crystal may be unstable against one.", "The hull is built from a list of measured and predicted phases of these elements, in the same method. Most of those were relaxed by a learned potential and then loosely by DFT, which in a few left the potential's cell as it was.", "In our tests the cohesive energies of 22 transition metals missed by 0.4 eV per atom on average, and a compound carries its elements' errors in proportion.", "The states at the Fermi level are averaged over about 0.1 eV.", "A label such as Se1 counts that element's sites, in the structure's order.", "The formation energy is relative to ferromagnetic fcc Ni, fcc Rh and trigonal Se.", "Our list of phases has no other structure of this formula, so none was compared."], "caution": "Some of these results are doubtful; see the notes after them.", "values": {"formation_energy_eV_per_atom": -0.341, "energy_above_hull_meV_per_atom": 8, "cohesive_energy_eV_per_atom": 4.04, "band_gap_eV": 0.0, "states_at_fermi_level_per_eV_per_atom": 0.82, "unenhanced_sommerfeld_coefficient_mJ_per_K2_per_mol_of_atoms": 1.93, "density_g_per_cm3": 6.91, "volume_Å3_per_atom": 17.02, "magnetic_order": "ferromagnetic", "kind_of_order_is_decided_in_this_method": false, "net_moment_μB_per_formula_unit": 2.45, "dimensions_of_bonding": 3, "is_polar": false, "nearest_neighbours_Å": {"Ni–Se": 2.29, "Rh–Se": 2.53}, "neighbours": {"Ni": "4 Se (1 at 2.29 and 3 at 2.32 Å) and 3 Ni at 2.60 Å [NiSe₄ tetrahedron]", "Rh": "6 Se at 2.53 Å [RhSe₆ octahedron]", "Se1": "4 Ni at 2.29 Å", "Se2": "4 Ni at 2.32 Å and 1 Rh at 2.53 Å"}, "lowest_mixture_of_other_formulas": [{"formula": "Ni3Se2", "space_group": "R32", "share_of_atoms": 0.441, "formation_energy_eV_per_atom": -0.289, "structure_is_from": "the Materials Project"}, {"formula": "NiSe", "space_group": "P6_3/mmc", "share_of_atoms": 0.353, "formation_energy_eV_per_atom": -0.348, "structure_is_from": "the Materials Project"}, {"formula": "NiRh2Se4", "space_group": "Fd-3m", "share_of_atoms": 0.206, "formation_energy_eV_per_atom": -0.484, "structure_is_by_analogy": true}], "energy_above_that_mixture_meV_per_atom": 8}, "structure": {"cell": {"a": 10.498}, "sites": [["Ni", "32f", 0.3762, 0.3762, 0.3762], ["Rh", "4a", 0, 0, 0], ["Se", "8c", 0.25, 0.25, 0.25], ["Se", "24e", 0.2408, 0, 0]], "relaxed_in": "r²SCAN", "before_relaxation": {"source": "a guess, made by putting other elements into another crystal's structure, and relaxing or resizing it with learned potentials", "space_group": "Fm-3m", "cell": {"a": 10.468}, "sites": [["Ni", "32f", 0.3765, 0.3765, 0.3765], ["Rh", "4a", 0, 0, 0], ["Se", "8c", 0.25, 0.25, 0.25], ["Se", "24e", 0.2399, 0, 0]]}}, "notes_on_the_results": {"notes": ["Through its 4 Se, Ni shares edges with 3 Ni, and corners with 6 Ni (Ni–Se–Ni 105 to 109°) and 3 Rh. Through its 6 Se, Rh shares corners with 24 Ni.", "The NiRh₂Se₄ in the mixture lies 49 meV per atom below a measured form, which is in space group C2/m (COD 1008058).", "The relaxed crystal is itself among the listed phases, one built by analogy with a form of Co₈RhS₈.", "The magnetic order is undecided, since the lowest states are too close to rank with confidence. DFT often gives a metal weak moments that the real one lacks, so this one's may not be real."]}, "run_times": {"relaxation_and_ground_state": ["The learned potential PET-OMat, first guess at the structure, which DFT may not use (17 atoms): 7 s on 4 vCPUs (AMD EPYC).", "r²SCAN single point, 14 runs (17 atoms): from 12 s (5×5×5 k-mesh, light settings) to 58 s (5×5×5 k-mesh, spin-polarised, light settings) on 4 vCPUs (AMD EPYC), summing to 7.8 min.", "r²SCAN single point, 16 runs (spin-polarised): from 9 s (17 atoms, 5×5×5 k-mesh, light settings) to 63 s (34 atoms, 216 k-points) on 16 vCPUs (AMD EPYC), summing to 7.2 min.", "r²SCAN relaxation (17 atoms, 5×5×5 k-mesh, spin-polarised, 5 steps): 17 s on 16 vCPUs (AMD EPYC).", "r²SCAN single point with band energies (17 atoms, 432 k-points, bands at 47 k-points, spin-polarised): 25 s on 16 vCPUs (AMD EPYC).", "Together these used 2.6 vCPU-hours."]}}